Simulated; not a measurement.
{"formula": "FeRh4Pt5", "space_group": "Pmmm", "property": "orbital make-up of the electronic states", "method": {"name": "r²SCAN, with Löwdin's projections of the states", "program": "our DFT code", "known_error": "In our tests on 61 crystals, our DFT code and VASP agreed within 0.05 eV on a centre and 1 point on a share nine times in ten, but another choice of orbitals often changes a share by 10 to 60% of itself, and typically moves a centre by 0.1 eV, or by 0.3 for an early metal's d and 0.7 for a metal's p."}, "notes": ["Our DFT code projects the states on free atoms' orbitals, made orthogonal by Löwdin's method, and our own script averages over energy, so counts and shares are approximate.", "A shell's centre is the mean energy of the middle 80% of its filled states, over all its element's atoms, and its marks are the means around their 10% and 90% points. Its count includes its share of the bonds, so a formally empty shell has one too.", "Energies are from the Fermi level, and states are counted down to −12 eV. A shell may have gaps between its marks, so its centre is a mean and needn't be a level. Weight in a distant band can pull a mark far out, and the centre too.", "Densities of states are of both spins, and are converged to about 5%, except beside narrow peaks and in dips. Those at the Fermi level are averaged over about 0.1 eV, so beside a steep edge they take in its tail.", "The rest of the states lies in shells that aren't named, such as most elements' outer s, or in no orbital, as between the atoms. Most metals' empty p shells aren't projected on, so their neighbours' counts and shares take in part of that weight.", "These states are calculated without spin–orbit coupling, which would split Pt 5d.", "The remaining notes are on the crystal's structure and ground state.", "r²SCAN puts the magnetic metals Cr, Fe and Co too low in energy beside many of their compounds, so one that has been made can seem unstable, most of all where that element is among its competing phases.", "The magnetic orders were compared without spin–orbit coupling, which is strong on Rh, and can change which is lowest.", "r²SCAN can give a metal moments that are too large, or that the real one lacks, and can choose the wrong order."], "caution": "The crystal's structure or ground state is in some doubt; see the notes after the results.", "structure": {"cell": {"a": 2.727, "b": 3.872, "c": 13.698}, "sites": [["Fe", "1a", 0, 0, 0], ["Rh", "2q", 0, 0, 0.1987], ["Rh", "2q", 0, 0, 0.4005], ["Pt", "1h", 0.5, 0.5, 0.5], ["Pt", "2t", 0.5, 0.5, 0.0976], ["Pt", "2t", 0.5, 0.5, 0.2978]], "relaxed_in": "r²SCAN", "starting_structure": "a calculated one from the Alexandria database"}, "values": {"filled_shells": {"Fe 3d": {"electrons_per_atom": 6.4, "centre_eV": -3.59, "lower_mark_eV": -5.7, "upper_mark_eV": -1.0}, "Rh 4d": {"electrons_per_atom": 8.2, "centre_eV": -2.76, "lower_mark_eV": -5.7, "upper_mark_eV": -0.5}, "Pt 5d": {"electrons_per_atom": 8.9, "centre_eV": -3.79, "lower_mark_eV": -6.1, "upper_mark_eV": -1.0}}, "states_at_the_fermi_level_per_eV_per_atom": 1.39, "mean_states_per_eV_per_atom_in_ranges_from_the_fermi_level": {"−1.5 to 0 eV": 1.21, "−0.3 to 0 eV": 1.35, "0 to 0.3 eV": 1.21, "0 to 1.5 eV": 0.85}, "shares_at_the_fermi_level_percent": {"Rh 4d": 54, "Pt 5d": 36, "Fe 3d": 6, "the rest": 5}, "states_at_the_fermi_level_per_eV_per_atom_of_its_element": {"Fe 3d": 0.77, "Rh 4d": 1.88, "Pt 5d": 0.99}}, "ground_state": {"method": "r²SCAN", "program": "our DFT code", "energy_above_hull_meV_per_atom": 47, "magnetic_order": "ferromagnetic", "kind_of_order_is_decided_in_this_method": false}, "notes_on_the_results": {"notes": ["Within 1.5 eV of the Fermi level the density of states, per eV and atom and averaged over about 0.1 eV, is highest (1.40) at −0.05 eV. Within 1.5 eV of the Fermi level it is lowest (0.55) at +1.05 eV.", "The remaining notes are on the crystal's structure and ground state.", "The magnetic order is undecided, since the lowest states are too close to rank with confidence."]}, "run_times": {"this_property": ["Our DFT code, r²SCAN single point with density of states (10 atoms, 351 k-points, 2,040-point k-mesh for the density of states, spin-polarised): 75 s on 16 vCPUs (AMD EPYC)."]}}